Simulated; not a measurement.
{"material": "amorphous SiO₂/largely crystalline HfO₂ with an oxide layer of Te, at 10.9×10¹⁴ cations/cm²", "family": "thinner and thicker dipole layers between amorphous silica and largely crystalline hafnia", "design": {"dopant": "Te", "codopant": null, "share": 50, "cations": 12}, "added_cations_1e14_per_cm2": {"Te": 10.88}, "method": "Learned potentials made this structure. NEP89 quenched the two films, and PET-MAD relaxed them, and then, with every mass set to 25 u, melted the middle of the stack at 5000 K, held it at 3200 K for 4.5 ps, cooled it to 1400 K in 9 ps and then to 100 K, and relaxed it. r²SCAN at 500 eV (PAW, Γ point, dipole correction) then relaxed it for up to 12 steps, towards 0.12 eV/Å. Atoms tagged 0 stayed where the potentials put them, and those tagged 2 moved as one body. The undoped stacks' and crystalline oxides' values were calculated beforehand in the DFT code, with the same PAW files. A threshold shift is the vacuum step of a blank, which is the same stack with a layer of HfO₂, less this stack's. The blank's layer has as many cations as this one. What HSE06 adds to the blank is taken from a blank with eight. No cell was tested for whether bonds still join the silica to the hafnia.", "check_against_measurements": "At this dose the method failed its check. With La, Al and Y, mean shifts from the blank were 0.37 V off, where predicting no shift gives 0.29, though the three came out in the measured order. From the stack with no layer, which wasn't the check's zero, they were 0.20 V off. The measured values were interpolated or scaled from other doses, and the other elements and quantities are unchecked at this one. No measured shift was compared for Te.", "limits": "There is no silicon channel, gate metal or fixed charge, and the layer was put at the interface by hand. The potentials have no explicit long-range electrostatics. PET-MAD's energies favour large dipoles more than r²SCAN's do, so it probably exaggerates differences between layers. The slab's free faces can set its gap. The melt's height is fixed by an assumed volume for each oxide, which the added thickness mostly repeats.", "note": "This is one small glass. Its step scatters from glass to glass by 0.6 to 1.2 V, depending on the layer, so only the mean of many is a prediction. A state's shares are as the DFT code divides it among the atoms, and another division would give other shares.", "zero_of_the_shifts": "The blank only adds HfO₂ to HfO₂, which should shift nothing, yet its vacuum step lies 0.41 ± 0.05 V from that of the stack with no layer, for an unknown cause. So the zero of these shifts is unsure by about that much, and those from the blank were mostly more negative than the measured ones.", "threshold_shift_of_all_cells_V": {"mean": -0.941, "standard_error": 0.08, "cells": 128, "mean_from_the_stack_with_no_layer": -0.531}, "r2SCAN": {"vacuum_step_hafnia_less_silica_eV": -2.367, "slab_gap_eV": 3.582, "highest_filled_state_shares": {"O": 0.8, "Si": 0.03, "Hf": 0.0, "Te": 0.17}, "lowest_empty_state_shares": {"O": 0.46, "Si": 0.0, "Hf": 0.05, "Te": 0.48}, "threshold_shift_V": 0.044, "largest_force_left_eV_per_angstrom": 0.537, "dopants": {"Te": {"effective_coordination_number": 3.38, "oxygen_bond_angstrom": 1.935, "share_of_its_oxygens_on_Si": 0.38, "share_of_its_oxygens_on_Hf": 0.46}}, "Si_O_Si_bridges": 37, "oxygens_on_one_Si": 22, "O_O_bonds": 0}, "structure_from_the_learned_potentials": {"cell_angstrom": [10.5, 10.5, 32.0], "elements": "O O O O O Si Si O Si Si Si Si O O O O O O Si O O O Si O Si Si O Si Si O O O O O O Si O O O O Si O O O O Si Si Si O O O Si Si Si O O O O O O O Si O O O Si O O Si Si O O Hf Hf O Hf Hf O Hf O O O O O Hf O O O O Hf O O Hf Hf Hf Hf Hf O Hf O O Hf Hf O O O O O O O O Hf O O Hf O Hf O O O O O Hf O O Hf O O O O O Hf O O O O Hf O Hf O O O Hf O O O O O O O Te O O O O O O O Te O O O O O Te Te Te Te Te O Te O Te O Te O O O Te Te", "tags": "111000101010110100111100010011000101110011101011010100111101110001110000212121122211121111122121111122212111222222222221211111122122211121121222111111111111111111111111111111111111", "positions_angstrom": [[7.437, 0.396, 10.194], [1.349, 7.915, 9.784], [0.615, 8.792, 12.403], [3.056, 2.138, 5.402], [9.836, 2.84, 7.695], [6.588, 8.017, 8.652], [9.741, 8.159, 11.713], [6.633, 6.939, 7.448], [2.88, 8.235, 9.451], [5.746, 5.693, 6.96], [2.716, 2.234, 13.612], [9.728, 3.36, 6.141], [9.406, 9.285, 10.567], [1.748, 5.354, 13.338], [7.892, 8.933, 8.497], [8.247, 1.981, 14.465], [4.562, 0.267, 6.57], [6.863, 2.815, 7.635], [5.681, 5.113, 18.594], [0.341, 3.819, 11.553], [1.517, 1.123, 13.466], [6.478, 7.339, 10.118], [1.737, 2.535, 6.236], [1.404, 1.349, 7.312], [3.181, 6.99, 6.815], [0.846, 6.386, 10.035], [0.522, 5.616, 8.644], [4.098, 9.515, 7.436], [6.781, 0.608, 11.674], [10.098, 6.442, 14.561], [2.936, 9.624, 8.588], [5.341, 8.984, 8.325], [10.031, 4.957, 6.266], [8.603, 3.127, 10.358], [1.696, 6.51, 6.414], [10.005, 2.574, 11.008], [9.629, 1.557, 12.201], [5.22, 9.593, 14.518], [3.284, 7.019, 8.45], [5.412, 4.876, 8.321], [8.914, 0.846, 13.481], [0.358, 1.792, 9.852], [4.104, 1.401, 13.763], [1.871, 3.975, 7.004], [2.746, 3.194, 12.292], [6.883, 3.196, 6.04], [8.696, 3.523, 14.262], [1.764, 4.476, 11.989], [3.531, 8.483, 6.314], [3.066, 9.547, 13.015], [0.426, 2.668, 5.28], [4.18, 2.556, 19.142], [5.512, 3.273, 8.435], [0.095, 1.511, 8.268], [10.064, 6.713, 10.987], [6.672, 2.183, 12.136], [2.016, 5.514, 10.768], [2.463, 3.154, 14.946], [6.562, 4.777, 5.911], [5.333, 10.41, 11.94], [3.93, 4.876, 21.574], [8.611, 10.055, 9.378], [9.449, 0.382, 8.17], [4.343, 6.039, 6.235], [8.344, 2.953, 5.433], [4.428, 10.361, 13.312], [5.677, 2.871, 9.966], [5.915, 6.3, 19.655], [0.892, 5.282, 7.106], [4.426, 1.811, 6.193], [4.299, 2.592, 7.616], [5.72, 2.302, 5.345], [7.411, 1.858, 26.29], [8.826, 5.147, 17.466], [2.158, 0.714, 26.709], [0.521, 8.328, 22.621], [3.91, 1.865, 26.289], [5.733, 9.559, 23.065], [9.315, 0.325, 21.046], [2.155, 5.968, 26.717], [0.407, 3.118, 24.711], [9.158, 8.408, 26.658], [3.318, 7.612, 20.713], [9.444, 1.189, 18.9], [3.913, 3.007, 22.562], [5.662, 0.714, 26.712], [5.754, 4.24, 23.144], [2.225, 1.838, 22.769], [0.429, 1.608, 20.924], [7.257, 2.696, 22.577], [9.063, 1.6, 22.604], [0.405, 5.643, 24.902], [3.905, 7.118, 26.287], [2.164, 0.474, 21.216], [9.158, 9.776, 25.18], [0.896, 4.906, 15.009], [7.292, 8.341, 22.582], [5.477, 7.171, 22.526], [5.928, 5.519, 21.528], [9.134, 9.333, 22.963], [9.155, 5.966, 26.72], [0.407, 1.861, 26.29], [5.659, 9.779, 25.184], [1.847, 7.684, 18.725], [5.657, 5.97, 26.716], [2.193, 9.636, 22.997], [7.371, 4.076, 21.127], [1.978, 4.378, 23.033], [7.41, 0.393, 24.892], [5.657, 3.156, 26.664], [9.158, 3.153, 26.672], [2.157, 9.782, 25.181], [2.154, 8.409, 26.653], [0.407, 8.369, 24.7], [7.408, 7.115, 26.289], [0.407, 0.396, 24.894], [9.157, 4.525, 25.197], [7.417, 3.116, 24.711], [5.654, 8.41, 26.659], [2.231, 10.347, 19.18], [3.908, 8.37, 24.701], [9.218, 4.212, 23.006], [0.352, 2.903, 22.59], [4.78, 6.727, 14.683], [0.452, 4.168, 21.03], [9.156, 5.214, 21.058], [10.12, 3.492, 17.016], [7.412, 8.365, 24.702], [3.907, 5.642, 24.904], [8.2, 6.989, 16.453], [3.911, 0.396, 24.896], [5.658, 4.53, 25.194], [2.159, 3.155, 26.664], [3.823, 8.157, 10.75], [9.735, 8.747, 18.43], [3.028, 8.536, 16.264], [0.406, 7.117, 26.286], [7.777, 6.501, 21.968], [3.967, 8.515, 22.53], [9.156, 0.709, 26.71], [4.545, 5.559, 17.548], [7.41, 5.642, 24.903], [2.155, 4.528, 25.193], [3.909, 3.118, 24.707], [7.717, 10.473, 12.832], [3.362, 2.986, 17.768], [3.29, 2.264, 20.476], [0.191, 6.162, 17.216], [4.914, 5.545, 11.661], [2.306, 7.073, 22.889], [1.272, 9.751, 13.908], [0.006, 6.664, 21.72], [0.501, 9.62, 21.106], [8.059, 8.968, 20.639], [5.157, 1.289, 18.822], [3.954, 9.929, 21.003], [8.752, 6.387, 19.28], [2.383, 5.248, 16.35], [0.674, 7.978, 17.284], [9.223, 3.947, 19.275], [6.964, 4.588, 17.816], [8.272, 4.602, 15.453], [5.144, 3.832, 19.489], [5.481, 1.851, 22.453], [0.099, 2.736, 18.723], [7.138, 1.428, 18.715], [7.937, 8.172, 18.832], [4.81, 8.165, 15.82], [8.237, 6.592, 14.493], [9.889, 10.363, 14.292], [2.097, 5.705, 21.516], [10.299, 3.496, 14.246], [3.436, 8.883, 19.232], [7.455, 1.255, 20.606], [5.274, 7.307, 11.681], [7.194, 10.129, 18.238], [8.586, 7.826, 12.806], [8.053, 4.288, 12.976], [6.994, 3.804, 11.202], [3.877, 4.185, 16.255]]}, "structure_after_r2SCAN": {"cell_angstrom": [10.5, 10.5, 32.0], "elements": "O O O O O Si Si O Si Si Si Si O O O O O O Si O O O Si O Si Si O Si Si O O O O O O Si O O O O Si O O O O Si Si Si O O O Si Si Si O O O O O O O Si O O O Si O O Si Si O O Hf Hf O Hf Hf O Hf O O O O O Hf O O O O Hf O O Hf Hf Hf Hf Hf O Hf O O Hf Hf O O O O O O O O Hf O O Hf O Hf O O O O O Hf O O Hf O O O O O Hf O O O O Hf O Hf O O O Hf O O O O O O O Te O O O O O O O Te O O O O O Te Te Te Te Te O Te O Te O Te O O O Te Te", "tags": "111000101010110100111100010011000101110011101011010100111101110001110000212121122211121111122121111122212111222222222221211111122122211121121222111111111111111111111111111111111111", "positions_angstrom": [[7.524, 0.43, 10.187], [1.34, 7.938, 9.739], [0.824, 9.031, 12.236], [3.056, 2.138, 5.402], [9.836, 2.84, 7.695], [6.588, 8.017, 8.652], [9.981, 8.274, 11.656], [6.633, 6.939, 7.448], [2.878, 8.242, 9.434], [5.746, 5.693, 6.96], [2.883, 2.367, 13.548], [9.728, 3.36, 6.141], [9.463, 9.294, 10.526], [1.762, 5.454, 13.207], [7.892, 8.933, 8.497], [8.296, 2.058, 14.498], [4.562, 0.267, 6.57], [6.863, 2.815, 7.635], [6.108, 6.141, 18.566], [0.457, 3.845, 11.491], [1.689, 1.234, 13.356], [6.468, 7.366, 10.134], [1.737, 2.535, 6.236], [1.404, 1.349, 7.312], [3.181, 6.99, 6.815], [0.893, 6.394, 10.006], [0.522, 5.616, 8.644], [4.098, 9.515, 7.436], [6.909, 0.655, 11.67], [10.177, 6.341, 14.946], [2.936, 9.624, 8.588], [5.341, 8.984, 8.325], [10.031, 4.957, 6.266], [8.678, 3.184, 10.348], [1.696, 6.51, 6.414], [10.075, 2.611, 11.001], [9.699, 1.636, 12.217], [5.47, 9.734, 14.453], [3.284, 7.019, 8.45], [5.412, 4.876, 8.321], [8.999, 0.947, 13.514], [0.379, 1.782, 9.844], [4.259, 1.498, 13.668], [1.871, 3.975, 7.004], [2.901, 3.294, 12.199], [6.883, 3.196, 6.04], [8.733, 3.625, 14.346], [1.875, 4.534, 11.896], [3.531, 8.483, 6.314], [3.255, 9.594, 13.047], [0.426, 2.668, 5.28], [4.615, 3.613, 19.148], [5.512, 3.273, 8.435], [0.095, 1.511, 8.268], [10.185, 6.75, 11.052], [6.777, 2.218, 12.13], [2.124, 5.545, 10.651], [2.656, 3.309, 14.841], [6.562, 4.777, 5.911], [5.462, 10.438, 11.882], [4.405, 6.078, 21.533], [8.639, 10.054, 9.355], [9.449, 0.382, 8.17], [4.343, 6.039, 6.235], [8.344, 2.953, 5.433], [4.584, 10.462, 13.265], [5.73, 2.876, 9.965], [6.244, 7.376, 19.583], [0.892, 5.282, 7.106], [4.426, 1.811, 6.193], [4.299, 2.592, 7.616], [5.72, 2.302, 5.345], [7.883, 3.069, 26.256], [9.271, 6.058, 17.09], [2.63, 1.925, 26.676], [0.968, 9.502, 22.58], [4.383, 3.076, 26.256], [6.193, 10.749, 23.034], [9.783, 1.535, 21.024], [2.627, 7.179, 26.684], [0.88, 4.329, 24.677], [9.63, 9.619, 26.625], [3.841, 8.751, 20.672], [9.92, 2.409, 18.997], [4.394, 4.186, 22.526], [6.135, 1.925, 26.679], [6.238, 5.452, 23.095], [2.708, 3.034, 22.802], [0.917, 2.77, 20.976], [7.752, 3.904, 22.53], [9.542, 2.8, 22.61], [0.878, 6.854, 24.869], [4.378, 8.329, 26.253], [2.625, 1.66, 21.244], [9.631, 10.987, 25.147], [1.18, 4.814, 14.96], [7.754, 9.538, 22.552], [5.955, 8.374, 22.487], [6.427, 6.72, 21.505], [9.601, 10.522, 22.939], [9.628, 7.177, 26.686], [0.88, 3.072, 26.256], [6.132, 10.99, 25.15], [2.194, 8.891, 18.818], [6.13, 7.181, 26.683], [2.655, 10.812, 22.98], [7.875, 5.27, 21.064], [2.437, 5.597, 22.978], [7.883, 1.604, 24.858], [6.13, 4.367, 26.63], [9.631, 4.364, 26.639], [2.63, 10.993, 25.147], [2.627, 9.62, 26.619], [0.879, 9.58, 24.666], [7.881, 8.326, 26.256], [0.879, 1.607, 24.861], [9.63, 5.736, 25.164], [7.89, 4.327, 24.677], [6.126, 9.621, 26.625], [2.675, 11.556, 19.196], [4.381, 9.581, 24.667], [9.683, 5.418, 22.982], [0.81, 4.111, 22.573], [4.846, 6.981, 14.963], [0.87, 5.31, 20.975], [9.624, 6.432, 20.93], [10.657, 4.38, 16.933], [7.885, 9.576, 24.669], [4.379, 6.853, 24.87], [8.278, 7.584, 15.952], [4.384, 1.607, 24.863], [6.13, 5.741, 25.161], [2.632, 4.366, 26.631], [3.802, 8.162, 10.744], [10.127, 9.906, 18.317], [3.351, 9.119, 16.289], [0.878, 8.328, 26.253], [8.243, 7.691, 21.937], [4.435, 9.688, 22.499], [9.629, 1.92, 26.677], [4.867, 6.473, 17.54], [7.882, 6.853, 24.869], [2.627, 5.74, 25.16], [4.382, 4.329, 24.674], [7.832, 10.528, 12.849], [3.78, 4.006, 17.831], [3.773, 3.402, 20.528], [0.457, 7.298, 17.374], [4.931, 5.625, 11.738], [2.766, 8.245, 22.827], [1.41, 9.897, 13.812], [0.473, 7.848, 21.659], [0.954, 10.784, 21.084], [8.495, 10.138, 20.602], [5.606, 2.329, 18.919], [4.389, 11.067, 20.969], [9.096, 7.599, 19.278], [2.57, 5.813, 16.172], [1.087, 9.018, 17.307], [9.751, 5.198, 19.086], [7.428, 5.74, 17.8], [8.281, 4.706, 15.514], [5.654, 4.846, 19.466], [5.966, 3.053, 22.478], [0.594, 3.9, 18.742], [7.534, 2.577, 18.76], [8.374, 9.32, 18.825], [5.071, 8.587, 15.93], [8.426, 6.694, 14.262], [10.031, 10.507, 14.318], [2.598, 6.884, 21.451], [10.34, 3.551, 14.329], [3.822, 10.06, 19.228], [7.904, 2.449, 20.654], [5.27, 7.38, 11.666], [7.707, 11.315, 18.293], [8.982, 8.024, 12.932], [8.146, 4.299, 12.972], [7.085, 3.824, 11.199], [4.279, 5.198, 16.186]]}, "run_times": ["melt and quench of 2 cells with the learned potential PET-MAD, 64 runs (180 atoms): 2,871 to 10,060 s each on 4 vCPUs (AMD EPYC, Intel Xeon).", "r²SCAN relaxation, 128 runs (180 atoms): 181 to 1,734 s each on 16 vCPUs (AMD EPYC, Intel Xeon).", "HSE06 single point, 4 runs (180 atoms): 1,315 to 2,470 s each on 16 vCPUs (Intel Xeon)."]}